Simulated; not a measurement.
{"formula": "Sr5Sn2", "space_group": "Ibam", "property": "orbital make-up of the electronic states", "method": {"name": "r²SCAN, with Löwdin's projections of the states", "program": "our DFT code", "known_error": "In our tests on 61 crystals, our DFT code and VASP agreed within 0.05 eV on a centre and 1 point on a share nine times in ten, but another choice of orbitals often changes a share by 10 to 60% of itself, and typically moves a centre by 0.1 eV, or by 0.3 for an early metal's d and 0.7 for a metal's p."}, "notes": ["Our DFT code projects the states on free atoms' orbitals, made orthogonal by Löwdin's method, and our own script averages over energy, so counts and shares are approximate.", "A shell's centre is the mean energy of the middle 80% of its filled states, over all its element's atoms, and its marks are the means around their 10% and 90% points. Its count includes its share of the bonds, so a formally empty shell has one too.", "Energies are from the Fermi level, and states are counted down to −17 eV. A shell may have gaps between its marks, so its centre is a mean and needn't be a level. Weight in a distant band can pull a mark far out, and the centre too.", "Densities of states are of both spins, and are converged to about 5%, except beside narrow peaks and in dips. Those at the Fermi level are averaged over about 0.1 eV, so beside a steep edge they take in its tail.", "The rest of the states lies in shells that aren't named, such as most elements' outer s, or in no orbital, as between the atoms. Most metals' empty p shells aren't projected on, so their neighbours' counts and shares take in part of that weight.", "The empty d shell of Sr is projected on for the shares, and not for the counts.", "The d shell of Sr is wide enough to take in part of the neighbours' states, so its weight at the Fermi level can be too high.", "These states are calculated without spin–orbit coupling, which would split Sn 5p."], "caution": "The crystal's structure or ground state is in some doubt; see the notes after the results.", "values": {"filled_shells": {"Sn 5s": {"electrons_per_atom": 1.7, "centre_eV": -6.9, "lower_mark_eV": -7.1, "upper_mark_eV": -5.8}, "Sn 5p": {"electrons_per_atom": 4.4, "centre_eV": -1.51, "lower_mark_eV": -2.5, "upper_mark_eV": -0.9}}, "states_at_the_fermi_level_per_eV_per_atom": 0.12, "mean_states_per_eV_per_atom_in_ranges_from_the_fermi_level": {"−1.5 to 0 eV": 0.72, "−0.3 to 0 eV": 0.45, "0 to 0.3 eV": 0.095, "0 to 1.5 eV": 0.84}, "shares_at_the_fermi_level_percent": {"Sr 4d": 65, "Sn 5p": 18, "Sn 5s": 2, "the rest": 15}, "states_at_the_fermi_level_per_eV_per_atom_of_its_element": {"Sr 4d": 0.11, "Sn 5s": 0.007, "Sn 5p": 0.074}}, "structure": {"cell": {"a": 8.972, "b": 16.356, "c": 7.4}, "sites": [["Sr", "4a", 0, 0, 0.25], ["Sr", "8g", 0, 0.2267, 0.25], ["Sr", "8j", 0.1515, 0.4182, 0], ["Sn", "8j", 0.2209, 0.6286, 0]], "relaxed_in": "r²SCAN", "starting_structure": "a calculated one from the Alexandria database"}, "ground_state": {"method": "r²SCAN", "program": "our DFT code", "energy_above_hull_meV_per_atom": 84, "magnetic_order": "antiferromagnetic"}, "notes_on_the_results": {"notes": ["Within 1.5 eV of the Fermi level the density of states, per eV and atom and averaged over about 0.1 eV, is highest (1.54) at −1.20 eV. It stays above half of that from −1.68 to −0.93 eV, which reaches beyond those 1.5 eV. Within 1.5 eV of the Fermi level it is lowest (0.078) at +0.10 eV.", "The remaining notes are on the crystal's structure and ground state.", "Another structure of this formula, one from Alexandria in space group C2/c, lies 29 meV per atom below the crystal.", "DFT often gives a metal weak moments that the real one lacks, so this one's may not be real."]}, "run_times": {"this_property": ["Our DFT code, r²SCAN single point with density of states, 2 runs (28 atoms, 60 k-points, 288-point k-mesh for the density of states, spin-polarised): 14 to 18 min each on 16 vCPUs (Intel Xeon).", "Of these, the runs added for the analysis of the shells (methods run: r²SCAN) used 3.6 vCPU-hours.", "Of these, the runs added for the analysis of the Fermi level (methods run: r²SCAN) used 4.9 vCPU-hours.", "A calculation may also rest on runs that weren't added for it."]}}